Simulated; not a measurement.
{"formula": "Y6RuI10", "space_group": "P-1", "property": "band gap", "method": {"name": "HSE06, without phonons or spin–orbit coupling, but for the values that name the coupling", "program": "dft", "known_error": "In our tests on 13 compounds of Ru, Rh or Os without moments, to which it gave under 2.3 eV, HSE06's gap was always wider than the measured one, by 0.35 eV on average."}, "notes": ["The change that spin–orbit coupling makes to the gap is from HSE06 made self-consistent with it.", "Coordinates of k are in the reciprocal axes of the conventional cell."], "structure": {"cell": {"a": 7.628, "b": 9.461, "c": 9.669, "alpha": 107.82, "beta": 97.28, "gamma": 104.98}, "sites": [["Y", "2i", 0.0284, 0.7283, 0.9204], ["Y", "2i", 0.1155, 0.0411, 0.7505], ["Y", "2i", 0.3635, 0.1328, 0.1723], ["Ru", "1a", 0, 0, 0], ["I", "2i", 0.0882, 0.3725, 0.8186], ["I", "2i", 0.2043, 0.7303, 0.6443], ["I", "2i", 0.2721, 0.0919, 0.4682], ["I", "2i", 0.3585, 0.4624, 0.2774], ["I", "2i", 0.4475, 0.8102, 0.0917]], "relaxed_in": "r²SCAN+rVV10", "starting_structure": "a calculated one from the Materials Project"}, "values": {"band_gap_eV": 0.68, "gap_type": "indirect", "valence_top_at": "zone-boundary point k = (0.5, −0.5, 0)", "conduction_bottom_at": "zone-boundary point k = (0, 0.5, 0)", "least_direct_gap_eV": 0.75, "least_direct_gap_at": "Γ", "band_gap_with_spin_orbit_eV": 0.68, "least_direct_gap_with_spin_orbit_eV": 0.74}, "ground_state": {"method": "r²SCAN+rVV10", "program": "dft", "energy_above_hull_meV_per_atom": 0, "band_gap_eV": 0.29, "band_gap_with_spin_orbit_eV": 0.29, "magnetic_order": "none"}, "notes_on_the_results": {"notes": ["The coupling changes the ground state's gap by at most a third, and on average narrows its direct gaps by under a third of the least one, so the bands are taken not to be inverted by it."]}, "run_times": {"this_property": ["HSE06 single point with band energies, 2 runs (17 atoms, 18 k-points): 48 s (bands at 7 k-points) and 50 s (bands at 11 k-points) on 32 vCPUs (AMD EPYC).", "HSE06 single point with band energies, 2 runs (17 atoms, 8 k-points): 60 s (bands at 7 k-points) and 96 s (bands at 9 k-points) on 16 vCPUs (AMD EPYC).", "HSE06 single point (17 atoms, 18 k-points): 2.6 min on 32 vCPUs (AMD EPYC).", "HSE06 single point (17 atoms, 8 k-points): 2.6 min on 16 vCPUs (AMD EPYC).", "HSE06+SOC single point with band energies (17 atoms, 18 k-points, bands at 3 k-points): 5.3 min on 32 vCPUs (AMD EPYC).", "HSE06+SOC single point with band energies (17 atoms, 18 k-points, bands at 7 k-points): 5.5 min on 32 vCPUs (AMD EPYC).", "Together these used 9.4 vCPU-hours."]}}